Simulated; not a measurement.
{"formula": "ScNi2Si3", "space_group": "I4/mmm", "property": "Raman spectrum", "method": {"name": "harmonic modes at Γ, from force constants by displacements in r²SCAN", "program": "The DFT code, with our own scripts for the modes and their symmetries", "known_error": "In our tests on 8 metals, half of 23 measured Raman lines were met within 2.1%, but three were 13 to 15% off."}, "notes": ["Only a few kinds of bond are examined in naming a mode's motion, so it may also stretch others.", "The lines' areas aren't calculated.", "Scattering by magnons is left out.", "The k-points can move a metal's low modes far: in our tests a denser mesh raised one by half in one metal, and made a large imaginary one real in another."], "caution": "Some of these results are doubtful; see the notes after them.", "structure": {"cell": {"a": 3.773, "c": 23.647}, "sites": [["Sc", "4e", 0, 0, 0.1499], ["Ni", "4d", 0, 0.5, 0.25], ["Ni", "4e", 0, 0, 0.4005], ["Si", "4e", 0, 0, 0.3061], ["Si", "8g", 0, 0.5, 0.05]], "relaxed_in": "r²SCAN", "starting_structure": "a calculated one from the Materials Project"}, "values": {"lines_allowed_by_symmetry": 12, "strongest_line_cm-1": null, "strongest_line_percent_of_area": null, "strongest_line_efficiency_1e-9_per_cm_per_sr": null, "total_efficiency_1e-9_per_cm_per_sr": null, "lines": [{"frequency_cm-1": 109, "symmetry": "Eg", "kinetic_energy_and_motion": "Si 45%, Ni 38%, Sc 17%"}, {"frequency_cm-1": 147, "symmetry": "Eg", "kinetic_energy_and_motion": "Si 59%, Ni 37%; stretches Si–Si"}, {"frequency_cm-1": 171, "symmetry": "A1g", "kinetic_energy_and_motion": "Sc 96%"}, {"frequency_cm-1": 179, "symmetry": "Eg", "kinetic_energy_and_motion": "Sc 45%, Si 38%, Ni 17%"}, {"frequency_cm-1": 198, "symmetry": "B1g", "kinetic_energy_and_motion": "Ni 100%"}, {"frequency_cm-1": 226, "symmetry": "Eg", "kinetic_energy_and_motion": "Ni 64%, Sc 28%"}, {"frequency_cm-1": 230, "symmetry": "A1g", "kinetic_energy_and_motion": "Ni 77%, Si 19%"}, {"frequency_cm-1": 359, "symmetry": "Eg", "kinetic_energy_and_motion": "Si 75%, Ni 19%; stretches Ni–Si"}, {"frequency_cm-1": 414, "symmetry": "Eg", "kinetic_energy_and_motion": "Si 75%, Ni 25%; stretches Ni–Si and Si–Si"}, {"frequency_cm-1": 424, "symmetry": "A1g", "kinetic_energy_and_motion": "Si 86%; stretches Ni–Si"}, {"frequency_cm-1": 446, "symmetry": "B1g", "kinetic_energy_and_motion": "Si 100%; stretches Si–Si"}, {"frequency_cm-1": 468, "symmetry": "A1g", "kinetic_energy_and_motion": "Si 94%; stretches Si–Si"}], "optical_modes_by_where_symmetry_allows_them": {"Raman": "4A1g + 2B1g + 6Eg", "infrared": "4A2u + 5Eu", "neither Raman nor infrared": "B2u"}}, "ground_state": {"method": "r²SCAN", "program": "dft", "energy_above_hull_meV_per_atom": 12, "magnetic_order": "ferromagnetic", "kind_of_order_is_decided_in_this_method": false}, "notes_on_the_results": {"notes": ["In r²SCAN the crystal has no gap, so any laser would be in resonance.", "A separate calculation of its harmonic spectrum, by frozen waves, found no imaginary mode at its own wavevectors.", "The remaining notes are on the crystal's structure and ground state.", "The magnetic order is undecided, since the lowest states are too close to rank with confidence. DFT often gives a metal weak moments that the real one lacks, so this one's may not be real."]}, "run_times": {"this_property": ["r²SCAN finite-difference Γ-point phonons with their ground state (12 atoms, 675 k-points, spin-polarised): 14 min on 16 vCPUs (Intel Xeon)."]}}